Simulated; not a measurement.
{"formula": "LaV2Al20", "space_group": "Fd-3m", "property": "relaxed structure and ground state", "method": {"name": "r²SCAN", "program": "dft", "in_general": "The crystal is relaxed with density functional theory in a plane-wave PAW code, using r²SCAN, a meta-GGA functional, with spin. DFT starts from a learned potential's guess (PET-MAD or PET-OMat) where that lies near the starting structure, and from the starting structure too where the guess goes far. A few collinear magnetic orders are tried wherever a moment survives, and the relaxation keeps the starting symmetry unless such an order lowers it. All this is at 0 K, for perfectly ordered crystals, without zero-point energy, spin–orbit coupling, a Hubbard U or long-range dispersion forces."}, "values": {"volume_Å3_per_atom": 16.53, "density_g_per_cm3": 3.41, "formation_energy_eV_per_atom": -0.222, "cohesive_energy_eV_per_atom": 3.92, "band_gap_eV": 0.0, "magnetic_order": "none"}, "structure": {"origin_choice": 2, "cell": {"a": 14.488}, "sites": [["La", "8a", 0.125, 0.125, 0.125], ["V", "16d", 0.5, 0.5, 0.5], ["Al", "16c", 0, 0, 0], ["Al", "48f", 0.4874, 0.125, 0.125], ["Al", "96g", 0.0584, 0.0584, 0.3268]], "relaxed_in": "r²SCAN", "starting_structure": "a measured one from the Crystallography Open Database", "before_relaxation": {"space_group": "Fd-3m", "origin_choice": 2, "cell": {"a": 14.623}, "sites": [["La", "8a", 0.125, 0.125, 0.125], ["V", "16d", 0.5, 0.5, 0.5], ["Al", "16c", 0, 0, 0], ["Al", "48f", 0.4871, 0.125, 0.125], ["Al", "96g", 0.0586, 0.0586, 0.3264]]}}, "measured": ["Measured at 293 K: a = 14.623 Å (Kangas et al., Journal of Solid State Chemistry, 2012; COD 1562867). The relaxed volume is 2.7% smaller. In the measured cell, the relaxed fractional coordinates put every atom within 0.01 Å of its measured place."], "notes_on_the_results": {"notes": ["Relaxed LaV₂Al₂₀: space group Fd-3m, 46 atoms in the primitive cell, 16.53 Å³ per atom, 3.41 g/cm³", "Neighbours: La has 16 Al (4 at 3.14 and 12 at 3.23 Å). V has 12 Al (6 at 2.57 and 6 at 2.78 Å) [icosahedron]. Al1 has 12 Al at 3.11 Å and 2 La at 3.14 Å. Al2 has 2 V at 2.57 Å and 10 Al (2 at 2.70, 4 at 2.82 and 4 at 2.83 Å). Al3 has 10 Al at 2.70 to 3.11 Å, 1 V at 2.78 Å and 1 La at 3.23 Å.", "Formation energy: −0.222 eV per atom, from double hcp La (space group P6_3/mmc), bcc V (space group Im-3m) and fcc Al (space group Fm-3m).", "Magnetism: no moments. No lower state came from starting with parallel or opposed spins.", "Band gap (r²SCAN): none, so it is a metal. The density of states at the Fermi level, averaged over about 0.1 eV, is 0.35 per eV per atom."]}, "run_times": {"this_calculation": ["The learned potential PET-OMat, first guess at the structure, which DFT may not use (46 atoms): 14 s on 4 vCPUs (AMD EPYC).", "r²SCAN single point (46 atoms, 16 k-points, spin-polarised): 30 s on 4 vCPUs (AMD EPYC).", "r²SCAN single point, 6 runs: from 6 s (46 atoms, 4×4×4 k-mesh, light settings) to 38 s (92 atoms, 32 k-points, spin-polarised, light settings) on 16 vCPUs (AMD EPYC), summing to 88 s.", "r²SCAN relaxation (46 atoms, 4×4×4 k-mesh, 4 steps): 12 s on 16 vCPUs (AMD EPYC).", "r²SCAN single point with band energies (46 atoms, 4×4×4 k-mesh, bands at 32 k-points): 12 s on 16 vCPUs (AMD EPYC).", "Together these used 33 vCPU-minutes."]}}